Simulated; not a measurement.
{"material": "amorphous In₄₉Zn₂₆Sn₂₅ oxide", "nominal_atomic_percent": {"In": 19.64, "O": 59.92, "Sn": 10.02, "Zn": 10.42}, "how_its_cells_were_made": "The learned potential PET-MAD-S 1.6 cooled 6 melts of about 102 atoms (starting temperature 3400 to 4300 K) at 75 to 96 K/ps, with its pressure corrected to DFT's, to 45% of their starting temperature, and then to 300 K in a few ps. VASP, in r²SCAN+rVV10 without spin, then relaxed each glass's atoms and volume at 0 K. Springs kept the hot anions from pairing. So fast a quench leaves more disorder than a real glass has, and the composition may really crystallise or unmix.", "cell": "Number 2 of 6. One cell's values scatter about the glass's.", "atoms_in_the_cell": {"In": 20, "O": 61, "Sn": 10, "Zn": 11}, "structure": {"method": "A learned potential's quench, last relaxed in r²SCAN+rVV10 by our DFT code.", "cubic_cell_side_angstrom": 10.898, "positions_angstrom": {"In": [[10.44, 2.88, 0.09], [2.05, 9.82, 3.43], [4.15, 10.17, 9.1], [0.15, 2.16, 3.78], [7.88, 1.92, 4.68], [7.3, 8.15, 1.29], [10.66, 9.72, 0.71], [0.82, 6.81, 2.88], [2.47, 7.2, 0.25], [5.42, 1.8, 10.54], [4.5, 7.16, 3.05], [8.76, 0.41, 9.65], [3.3, 7.39, 6.17], [9.07, 9.67, 3.74], [0.55, 5.73, 8.43], [7.92, 0.82, 1.75], [8.16, 5.2, 7.31], [5.37, 10.28, 4.21], [5.17, 2.25, 7.03], [7.02, 7.82, 5.6]], "O": [[6.54, 3.8, 7.14], [6.53, 8.02, 10.13], [7.23, 10.87, 3.59], [0.56, 1.48, 7.26], [6.85, 7.1, 7.66], [10.85, 4.88, 10.31], [5.58, 0.64, 8.39], [8.96, 8.93, 5.7], [4.92, 5.18, 2.45], [6.0, 3.79, 10.59], [0.43, 9.54, 6.85], [9.06, 2.41, 9.07], [9.72, 7.15, 7.7], [6.06, 9.59, 5.95], [3.91, 8.74, 10.54], [3.12, 1.77, 6.57], [6.16, 2.17, 1.93], [4.19, 8.52, 7.81], [7.45, 6.02, 1.51], [6.98, 0.43, 10.79], [2.65, 6.4, 4.14], [2.34, 10.82, 8.36], [4.03, 2.69, 8.97], [3.8, 0.61, 0.17], [7.91, 7.72, 3.53], [1.32, 6.7, 6.55], [4.03, 6.0, 10.19], [5.79, 1.62, 5.08], [9.11, 7.68, 10.8], [10.0, 5.7, 2.23], [3.91, 0.14, 3.02], [0.72, 2.69, 1.87], [8.4, 0.95, 6.59], [1.54, 7.36, 9.26], [2.1, 5.55, 1.68], [8.19, 9.73, 8.35], [8.77, 9.63, 1.67], [1.43, 3.81, 4.46], [0.24, 8.65, 4.0], [0.64, 7.91, 1.1], [9.68, 0.97, 0.57], [9.43, 0.92, 3.42], [4.36, 5.82, 7.43], [10.19, 6.21, 4.72], [5.64, 8.82, 2.35], [3.01, 8.36, 2.24], [10.12, 4.46, 7.31], [2.95, 9.46, 5.39], [1.24, 0.56, 4.52], [1.99, 4.08, 7.89], [1.43, 2.14, 10.3], [5.11, 7.07, 5.03], [9.65, 3.03, 5.15], [7.5, 5.75, 5.41], [8.17, 5.58, 9.42], [8.55, 3.77, 0.66], [1.4, 10.73, 1.63], [3.42, 2.79, 2.27], [10.52, 10.08, 9.59], [7.61, 3.94, 3.38], [4.15, 3.98, 4.88]], "Sn": [[5.08, 7.17, 8.95], [2.11, 2.07, 8.46], [6.54, 4.16, 1.64], [2.26, 1.56, 1.17], [1.87, 0.06, 6.32], [9.28, 5.71, 0.35], [8.48, 5.77, 3.58], [10.67, 7.8, 5.91], [8.24, 7.8, 9.0], [3.0, 4.56, 3.18]], "Zn": [[9.58, 10.38, 6.97], [4.79, 2.04, 3.44], [2.61, 3.71, 6.04], [9.75, 2.46, 7.17], [7.7, 3.64, 9.68], [4.18, 9.77, 1.3], [1.0, 9.09, 8.76], [6.88, 10.7, 7.21], [5.49, 5.12, 5.82], [10.86, 4.59, 5.51], [3.73, 4.61, 8.91]]}}, "density": {"method": "The volume that VASP's r²SCAN+rVV10 gave after the learned potential's quench.", "known_error": "It was 4% from the measured density (root mean square) in 45 oxide glasses and dense films.", "g_per_cm3": 6.64}, "thermal_conductivity": {"method": "Calculated by the harmonic theory of Allen and Feldman, in r²SCAN+rVV10 without spin, by our plane-wave PAW DFT code. That relaxed the cell's atoms again at its volume, to 0.003 eV/Å, and found its force constants by perturbation theory, at 500 eV and Γ. They were interpolated to 4×4×4 wavevectors, with the long-ranged forces of the Born charges. A mode's diffusivity sums its couplings to the others by the heat flux, and we gave that sum's delta function a Gaussian's standard deviation of 0.98 meV, which is four spacings of the lower half of the modes. The modes have Bose–Einstein statistics, and the structure is frozen at every temperature. Anharmonicity, the long free paths of sound waves, any electrons' heat and a film's interfaces are left out.", "known_error": "It usually reads low, and it failed its check on films. For about 55 bulk oxide glasses at room temperature, it gave a median 0.8 of the measured value, and 0.65 to 1.1 for eight in ten. About a quarter of those were measured as diffusivities, which we multiplied by our own heat capacities. For 19 oxide and nitride films the median was 0.8 too, but that range was 0.5 to 1.6, and it predicted the changes between one laboratory's films no better than assuming none. In–Zn and In–Ga–Zn oxides read 0.45 to 0.75, and no oxide of Hf or Zr could be checked. Other temperatures are nearly unchecked, and the cold values can be much lower still, as Si₃N₄'s was at 100 K.", "at_300_k_w_per_m_k": 0.787, "along_x_y_and_z_at_300_k_w_per_m_k": [0.751, 0.771, 0.841], "by_temperature_w_per_m_k": {"100 K": 0.441, "150 K": 0.579, "200 K": 0.675, "250 K": 0.741, "300 K": 0.787, "400 K": 0.843, "500 K": 0.872, "600 K": 0.89}}, "dielectric_response": {"method": "Perturbation theory in r²SCAN+rVV10 by our DFT code, on a shifted 2×2×2 mesh, with the ions' part from the harmonic modes at Γ. One soft mode can dominate that part in a cell.", "known_error": "These weren't themselves checked against measurements. In 356 oxide cells both constants were a median 2% above those of a method in VASP, whose static constant erred by about 25% against measured oxides. That one was 1.6 to 1.8 times too high for five of nine films with much La or Zr, and only 0.4 to 0.6 of the four highest measured constants, those of Nb₂O₅, SrTa₂O₆, LaLuO₃ and a bismuth borate.", "electronic_dielectric_constant": 4.5, "static_dielectric_constant": 16.4, "mean_born_charges_e": {"In": 3.29, "O": -2.13, "Sn": 4.03, "Zn": 2.15}}, "run_times": ["r²SCAN+rVV10 relaxation, perturbation theory with a field and Allen–Feldman sums in our DFT code (102 atoms): 653 s on 16 vCPUs (AMD EPYC)."]}